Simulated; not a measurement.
{"formula": "TlGd(SeO4)2", "space_group": "P-3m1", "property": "magnetic ground state among collinear orders", "method": {"name": "r²SCAN", "program": "dft", "known_error": "On compounds whose moments are Gd's in our tests, it told rightly whether a magnet has a net moment or is an antiferromagnet in 74 of 88, and gave a net moment to 14 of the 68 antiferromagnets. Its competing phases and elements may have used any of our builds. Put on one zero, their energies agreed within 0.13 meV per atom in nine of ten, but about one magnetic run in fifty ended in another state."}, "notes": ["The moments are spins alone, and a site's is that within a sphere whose radius is about 0.4 of its atom's shortest bond.", "The values with spin–orbit coupling rest on a further run, with no atom moved and the spins started along c. All the others leave it out.", "The gap in r²SCAN is typically 20 to 30% too narrow, by our tests."], "caution": "Some of these results are doubtful; see the notes after them.", "structure": {"cell": {"a": 5.717, "c": 7.927}, "sites": [["Tl", "1a", 0, 0, 0], ["Gd", "1b", 0, 0, 0.5], ["Se", "2d", "1/3", "2/3", 0.2448], ["O", "2d", "1/3", "2/3", 0.0415], ["O", "6i", 0.178, 0.822, 0.3204]], "relaxed_in": "r²SCAN", "starting_structure": "a calculated one from the Open Quantum Materials Database"}, "values": {"magnetic_order": "ferromagnetic", "kind_of_order_is_decided_in_this_method": false, "net_moment_μB_per_formula_unit": 7.0, "magnetisation_T": 0.36, "site_moments_μB": {"Gd": 6.85}, "with_spin_orbit": {"sizes_of_spin_moments_μB": {"Gd": 6.82}, "net_spin_moment_μB_per_formula_unit": 6.97}, "without_it_on_the_same_k_points": {"sizes_of_spin_moments_μB": {"Gd": 6.85}, "net_spin_moment_μB_per_formula_unit": 7.0}, "list_of_orders": [{"order": "spins opposed in 2/3 of the Gd–Gd pairs at 5.72 Å and all at 7.93 Å", "energy_meV_per_magnetic_atom": -0.1}, {"order": "spins opposed in 2/3 of the Gd–Gd pairs at 5.72 Å and none at 7.93 Å", "energy_meV_per_magnetic_atom": -0.1}, {"order": "spins opposed in none of the Gd–Gd pairs at 5.72 Å and all at 7.93 Å", "energy_meV_per_magnetic_atom": 0.0}, {"order": "parallel spins", "energy_meV_per_magnetic_atom": 0}]}, "ground_state": {"method": "r²SCAN", "program": "dft", "energy_above_hull_meV_per_atom": 3}, "notes_on_the_results": {"notes": ["By their coarse meshes of k-points, the list's energies can be several meV off.", "The lowest orders that were compared lie within 1 meV per magnetic atom of each other, so in this method the crystal would order only below about 10 K, if at all, unless other pairs of spins couple more strongly.", "The magnetic order is undecided, since the lowest states are too close to rank with confidence. One of them has opposed spins and no net moment, and the values are for another.", "No state is clearly lower than this one, of those found from four collinear starts. The list's distances and energies, per Gd, are from rougher runs with fewer k-points, on the structure relaxed from parallel spins. With the full k-points, and relaxed only where that promised a gain, the best other state lies 0.1 meV per Gd lower. That is so slight that parallel spins are shown by convention. The gap depends on the order: in r²SCAN and on the same k-points, another state, with opposed spins and no net moment, has a gap that is 0.10 eV wider."]}}